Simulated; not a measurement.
{"material": "amorphous Y₀.₇P₀.₃O₁.₈ on SiGe", "family": "amorphous insulators on silicon, germanium and other cubic channels", "design": {"channel": "SiGe", "host": "Y", "guest": "P", "share": 0.3, "nitrogen": 0}, "what": "one periodic stack of amorphous Y₀.₇P₀.₃O₁.₈ and SiGe(001), with two interfaces", "formula": "Y28Ge44O88P12Si44", "method": "A stack is periodic, with two abrupt interfaces on SiGe(001), and has no native oxide, interlayer, hydrogen or fixed charge. The insulator has just enough extra anions to take the electrons of the faces' cut bonds. The channel is an unstrained, ordered cell of eight atoms, and not a random alloy. The insulator was melted and quenched between the faces by the learned potential PET-MAD, with every mass set to 25 u, under restraints that keep the channel whole, its back bonds free of anions, the anions apart and the film unpolarised. Then r²SCAN relaxed it for up to about eight steps at one k-point, with the channel's inner planes held, and lined up the two sides by the potentials at their atoms. The insulator's edges are medians over 6 cells of the glass alone, which PET-MAD quenched and r²SCAN relaxed. They are from PBE0 with 1/ε∞ of exact exchange, in one snapshot of PET-MAD's zero-point and 300 K vibrations. The channel's edges are HSE06's at r²SCAN's lattice, with the valence edge raised as spin–orbit coupling raises r²SCAN's. The code is our DFT code, but for the channel's lattice and spin–orbit shift and the glass's ε∞, which are VASP's.", "check_against_measurements": {"summary": "This method failed its check, against internal photoemission from one group on 12 channels and photoemission from seven groups on silicon. Between channels, a change in the insulator's conduction edge over the channel's valence edge was 0.68 eV off (root mean square), where 0.5 was allowed and predicting no change gives 0.70. A change of insulator was 0.69 eV off for electrons, against 0.64, and 0.87 for holes, against 0.92. Without silica, both were about twice as far off as predicting no change. Against internal photoemission, the conduction edges of insulators other than silica lay 0.5 eV too low on silicon, on average, and 0.5 eV too high on germanium. Barriers for holes were 0.7 eV too high on average, and Al₂O₃'s and HfO₂'s on silicon 0.9 to 2.3 eV too high. Nine of the alloy channels weren't compared, SiGe among them. The channel's gap, which the barrier for electrons subtracts, is unchecked, as are the density, the permittivity and the bonds.", "properties": {}}, "caveats": ["The potential feels no long-range field, and it sets where the ions near the interface end up, and so the interface's dipole. Melting eight pairs again in r²SCAN moved their mean barriers by up to 0.7 eV, and the standard errors leave that out.", "A stack has a gap if r²SCAN gives it over 0.3 eV at its one k-point. The others are averaged in, and the mean is unsound if they are the majority.", "By our own rule, a cell is partly crystallised if its cations' strongest Bragg peak is over half a perfect crystal's. Glassy ones have 0.15 to 0.4 of it, and some lie between.", "The hybrid's gaps of these glasses can miss those of real films by about 2 eV either way. Silica's is 9.9 eV against a measured 8.9 (Afanas'ev and Stesmans, 2000)."], "this_stack": {"electron_barrier_ev": 2.759, "hole_barrier_ev": 3.419, "r2scan_gap_at_one_k_point_ev": 1.096}, "mean_of_all_stacks": {"electron_barrier_ev": 2.742, "hole_barrier_ev": 3.435, "percent_with_a_gap": 100.0}, "partly_crystallised": false, "strongest_bragg_peak_of_the_cations": 0.288, "mean_atom_of_the_channel_faces": {"bonds_to_insulator_anions": 2.125, "bonds_to_insulator_cations": 0.0, "bonds_along_the_face": 0.0, "share_with_under_four_bonds": 0.0}, "largest_force_left_ev_angstrom": 0.049, "quench_ps": 13.8, "structure_from_learned_potential": {"lattice_angstrom": [[11.106, 0.0, 0.0], [0.0, 11.106, 0.0], [0.0, 0.0, 30.858]], "sites_fractional": [["Si", 0.0215, 0.0359, 0.4491], ["Ge", 0.2365, 0.2387, 0.4431], ["Si", 0.0277, 0.5144, 0.4496], ["Ge", 0.2245, 0.7394, 0.4495], ["Si", 0.5151, 0.0152, 0.4574], ["Ge", 0.7153, 0.238, 0.4518], ["Si", 0.5261, 0.5446, 0.4533], ["Ge", 0.7463, 0.7643, 0.4463], ["Si", 0.1253, 0.3844, 0.4013], ["Ge", 0.3885, 0.1214, 0.4063], ["Si", 0.1138, 0.8834, 0.4055], ["Ge", 0.3792, 0.6331, 0.4066], ["Si", 0.6121, 0.3865, 0.4076], ["Ge", 0.8766, 0.1376, 0.4064], ["Si", 0.6153, 0.8889, 0.4046], ["Ge", 0.8867, 0.6295, 0.4072], ["Si", 0.0027, 0.2548, 0.3595], ["Ge", 0.2507, 0.0009, 0.3613], ["Si", 0.0033, 0.7525, 0.3599], ["Ge", 0.255, 0.5064, 0.3595], ["Si", 0.5032, 0.2539, 0.3607], ["Ge", 0.7495, 0.007, 0.361], ["Si", 0.5036, 0.7546, 0.3603], ["Ge", 0.7503, 0.5027, 0.3626], ["Si", 0.1223, 0.125, 0.3149], ["Ge", 0.3778, 0.375, 0.3149], ["Si", 0.1223, 0.625, 0.3149], ["Ge", 0.3778, 0.875, 0.3149], ["Si", 0.6223, 0.125, 0.3149], ["Ge", 0.8778, 0.375, 0.3149], ["Si", 0.6223, 0.625, 0.3149], ["Ge", 0.8778, 0.875, 0.3149], ["Si", 0.0027, 0.0, 0.2699], ["Ge", 0.2472, 0.25, 0.2699], ["Si", 0.0027, 0.5, 0.2699], ["Ge", 0.2472, 0.75, 0.2699], ["Si", 0.5027, 0.0, 0.2699], ["Ge", 0.7472, 0.25, 0.2699], ["Si", 0.5027, 0.5, 0.2699], ["Ge", 0.7472, 0.75, 0.2699], ["Si", 0.1223, 0.375, 0.2249], ["Ge", 0.3778, 0.125, 0.2249], ["Si", 0.1223, 0.875, 0.2249], ["Ge", 0.3778, 0.625, 0.2249], ["Si", 0.6223, 0.375, 0.2249], ["Ge", 0.8778, 0.125, 0.2249], ["Si", 0.6223, 0.875, 0.2249], ["Ge", 0.8778, 0.625, 0.2249], ["Si", 0.0027, 0.25, 0.18], ["Ge", 0.2472, 0.0, 0.18], ["Si", 0.0027, 0.75, 0.18], ["Ge", 0.2472, 0.5, 0.18], ["Si", 0.5027, 0.25, 0.18], ["Ge", 0.7472, 0.0, 0.18], ["Si", 0.5027, 0.75, 0.18], ["Ge", 0.7472, 0.5, 0.18], ["Si", 0.1223, 0.125, 0.135], ["Ge", 0.3778, 0.375, 0.135], ["Si", 0.1223, 0.625, 0.135], ["Ge", 0.3778, 0.875, 0.135], ["Si", 0.6223, 0.125, 0.135], ["Ge", 0.8778, 0.375, 0.135], ["Si", 0.6223, 0.625, 0.135], ["Ge", 0.8778, 0.875, 0.135], ["Si", 0.0083, 0.9905, 0.0874], ["Ge", 0.251, 0.2487, 0.0901], ["Si", 0.0048, 0.4969, 0.0888], ["Ge", 0.2493, 0.7491, 0.0888], ["Si", 0.5046, 0.9984, 0.088], ["Ge", 0.7558, 0.2453, 0.0903], ["Si", 0.5067, 0.4983, 0.09], ["Ge", 0.7464, 0.7506, 0.0886], ["Si", 0.1281, 0.3667, 0.0432], ["Ge", 0.3948, 0.1409, 0.0445], ["Si", 0.1244, 0.8586, 0.0382], ["Ge", 0.383, 0.6263, 0.0451], ["Si", 0.6433, 0.3812, 0.0471], ["Ge", 0.8893, 0.1243, 0.0444], ["Si", 0.6144, 0.8692, 0.04], ["Ge", 0.9045, 0.6495, 0.0468], ["Si", 0.0376, 0.2172, 0.9972], ["Ge", 0.2624, 0.0112, 0.0031], ["Si", 0.0708, 0.7197, 0.9778], ["Ge", 0.2533, 0.4987, 0.9993], ["Si", 0.5005, 0.2963, 0.0009], ["Ge", 0.7376, 0.0183, 0.0017], ["Si", 0.5274, 0.7054, 0.9944], ["Ge", 0.7662, 0.525, 0.0048], ["O", 0.9339, 0.7324, 0.9543], ["Y", 0.506, 0.0922, 0.9204], ["O", 0.9009, 0.196, 0.5691], ["Y", 0.8015, 0.2286, 0.6367], ["Y", 0.6876, 0.5227, 0.653], ["P", 0.3406, 0.1188, 0.653], ["P", 0.3859, 0.6846, 0.8343], ["O", 0.4585, 0.794, 0.8528], ["O", 0.062, 0.7188, 0.7927], ["O", 0.1269, 0.6106, 0.4714], ["Y", 0.8619, 0.4027, 0.7514], ["O", 0.0382, 0.4827, 0.7154], ["O", 0.3485, 0.559, 0.5932], ["O", 0.4347, 0.5703, 0.857], ["O", 0.7532, 0.361, 0.6919], ["P", 0.9877, 0.5193, 0.6166], ["P", 0.9755, 0.0532, 0.6997], ["Y", 0.5782, 0.4582, 0.8218], ["O", 0.1162, 0.5221, 0.6397], ["O", 0.0858, 0.5758, 0.9849], ["O", 0.9824, 0.2668, 0.952], ["O", 0.5411, 0.2798, 0.9491], ["O", 0.9541, 0.9113, 0.9038], ["Y", 0.1188, 0.8548, 0.7414], ["O", 0.996, 0.9682, 0.5853], ["O", 0.2941, 0.2983, 0.4948], ["O", 0.4858, 0.5153, 0.5023], ["O", 0.7781, 0.2003, 0.8565], ["O", 0.6955, 0.8576, 0.5806], ["O", 0.3294, 0.1486, 0.8897], ["Y", 0.8717, 0.3894, 0.5424], ["O", 0.9963, 0.1556, 0.8603], ["O", 0.6519, 0.4329, 0.8918], ["P", 0.9067, 0.251, 0.8467], ["P", 0.9225, 0.7075, 0.7872], ["O", 0.3963, 0.6781, 0.7855], ["O", 0.1756, 0.3355, 0.5647], ["O", 0.2832, 0.2307, 0.815], ["O", 0.2431, 0.1286, 0.5475], ["O", 0.7321, 0.5311, 0.5419], ["O", 0.8409, 0.9203, 0.9732], ["Y", 0.5608, 0.3089, 0.7234], ["Y", 0.7228, 0.8439, 0.7176], ["O", 0.0357, 0.9372, 0.6786], ["P", 0.439, 0.6614, 0.6077], ["O", 0.8405, 0.038, 0.7084], ["O", 0.4375, 0.7586, 0.5713], ["O", 0.449, 0.9646, 0.4995], ["Y", 0.1291, 0.0914, 0.9033], ["Y", 0.8401, 0.0011, 0.5459], ["P", 0.7111, 0.9143, 0.6263], ["O", 0.7609, 0.7887, 0.9097], ["O", 0.1604, 0.7642, 0.9402], ["O", 0.1901, 0.9316, 0.8778], ["O", 0.2625, 0.7788, 0.503], ["O", 0.9861, 0.1554, 0.6647], ["O", 0.9301, 0.2837, 0.7998], ["O", 0.1291, 0.1299, 0.4607], ["O", 0.4135, 0.7019, 0.6529], ["Y", 0.0764, 0.1503, 0.5964], ["Y", 0.3148, 0.0926, 0.7644], ["O", 0.9405, 0.391, 0.6168], ["O", 0.8191, 0.8467, 0.6471], ["Y", 0.7576, 0.2946, 0.9267], ["O", 0.2591, 0.7016, 0.8534], ["O", 0.3587, 0.9823, 0.9558], ["O", 0.7645, 0.817, 0.4999], ["Y", 0.6592, 0.8246, 0.8423], ["O", 0.9678, 0.4296, 0.4848], ["Y", 0.4529, 0.6047, 0.7194], ["Y", 0.0714, 0.448, 0.9201], ["Y", 0.3226, 0.9214, 0.5545], ["P", 0.134, 0.5529, 0.6922], ["O", 0.6781, 0.9221, 0.7817], ["O", 0.722, 0.298, 0.5053], ["O", 0.2628, 0.9186, 0.7739], ["O", 0.3978, 0.2998, 0.5663], ["O", 0.6726, 0.6277, 0.8366], ["O", 0.8238, 0.47, 0.954], ["Y", 0.8019, 0.5785, 0.8868], ["Y", 0.6402, 0.6978, 0.5374], ["O", 0.1418, 0.1159, 0.9792], ["O", 0.4853, 0.4512, 0.7597], ["O", 0.6448, 0.6568, 0.7053], ["O", 0.2368, 0.2092, 0.6392], ["O", 0.9085, 0.3658, 0.8766], ["O", 0.9548, 0.9926, 0.4913], ["Y", 0.3434, 0.3857, 0.6375], ["O", 0.6251, 0.1084, 0.4688], ["O", 0.0533, 0.0652, 0.7403], ["O", 0.8733, 0.7675, 0.8288], ["O", 0.1258, 0.6904, 0.6936], ["O", 0.9997, 0.5951, 0.8846], ["O", 0.1907, 0.3158, 0.8827], ["O", 0.4217, 0.3415, 0.867], ["O", 0.0159, 0.5568, 0.5698], ["Y", 0.0162, 0.8122, 0.6258], ["O", 0.4447, 0.2116, 0.6615], ["O", 0.8985, 0.7829, 0.746], ["O", 0.3592, 0.0283, 0.6163], ["O", 0.2638, 0.493, 0.9408], ["O", 0.6258, 0.6529, 0.4618], ["O", 0.7437, 0.0466, 0.6139], ["O", 0.1779, 0.7826, 0.5856], ["P", 0.3064, 0.2651, 0.8618], ["O", 0.6903, 0.3255, 0.7801], ["Y", 0.3268, 0.8255, 0.9115], ["Y", 0.0727, 0.7715, 0.8651], ["P", 0.2778, 0.2633, 0.5435], ["O", 0.5863, 0.0218, 0.8637], ["O", 0.5049, 0.1471, 0.7614], ["Y", 0.6529, 0.1101, 0.8041], ["O", 0.6852, 0.1034, 0.9569], ["O", 0.634, 0.6065, 0.9829], ["O", 0.5041, 0.4525, 0.6705], ["O", 0.6925, 0.3564, 0.6026], ["O", 0.5672, 0.6048, 0.6008], ["O", 0.2633, 0.5061, 0.6965], ["O", 0.9037, 0.6096, 0.638], ["P", 0.8693, 0.8441, 0.9335], ["Y", 0.4617, 0.4764, 0.9229], ["O", 0.4593, 0.7109, 0.9481], ["Y", 0.2013, 0.6312, 0.5474], ["Y", 0.5841, 0.3901, 0.5465], ["O", 0.8781, 0.5784, 0.7826], ["O", 0.409, 0.4075, 0.9936], ["O", 0.6111, 0.9089, 0.6592], ["O", 0.3035, 0.0577, 0.6947]]}, "structure_after_r2scan": {"lattice_angstrom": [[11.106, 0.0, 0.0], [0.0, 11.106, 0.0], [0.0, 0.0, 30.858]], "sites_fractional": [["Si", 0.0121, 0.0315, 0.4487], ["Ge", 0.2285, 0.2301, 0.4442], ["Si", 0.0266, 0.5138, 0.4517], ["Ge", 0.2222, 0.7404, 0.4485], ["Si", 0.519, 0.0067, 0.4571], ["Ge", 0.7096, 0.2325, 0.4516], ["Si", 0.5213, 0.5377, 0.4522], ["Ge", 0.7423, 0.7571, 0.4474], ["Si", 0.1224, 0.3804, 0.4034], ["Ge", 0.3856, 0.1185, 0.4083], ["Si", 0.1098, 0.881, 0.4054], ["Ge", 0.3757, 0.6318, 0.4066], ["Si", 0.6087, 0.38, 0.4073], ["Ge", 0.8733, 0.1387, 0.406], ["Si", 0.6171, 0.8824, 0.4044], ["Ge", 0.8851, 0.627, 0.4087], ["Si", 0.001, 0.2544, 0.3594], ["Ge", 0.2491, 0.9983, 0.3615], ["Si", 0.0002, 0.7499, 0.3598], ["Ge", 0.2516, 0.5025, 0.3599], ["Si", 0.4985, 0.25, 0.3605], ["Ge", 0.748, 0.005, 0.3606], ["Si", 0.502, 0.752, 0.3598], ["Ge", 0.7486, 0.5001, 0.3629], ["Si", 0.1223, 0.125, 0.3149], ["Ge", 0.3778, 0.375, 0.3149], ["Si", 0.1223, 0.625, 0.3149], ["Ge", 0.3778, 0.875, 0.3149], ["Si", 0.6223, 0.125, 0.3149], ["Ge", 0.8778, 0.375, 0.3149], ["Si", 0.6223, 0.625, 0.3149], ["Ge", 0.8778, 0.875, 0.3149], ["Si", 0.0027, 0.0, 0.2699], ["Ge", 0.2472, 0.25, 0.2699], ["Si", 0.0027, 0.5, 0.2699], ["Ge", 0.2472, 0.75, 0.2699], ["Si", 0.5027, 0.0, 0.2699], ["Ge", 0.7472, 0.25, 0.2699], ["Si", 0.5027, 0.5, 0.2699], ["Ge", 0.7472, 0.75, 0.2699], ["Si", 0.1223, 0.375, 0.2249], ["Ge", 0.3778, 0.125, 0.2249], ["Si", 0.1223, 0.875, 0.2249], ["Ge", 0.3778, 0.625, 0.2249], ["Si", 0.6223, 0.375, 0.2249], ["Ge", 0.8778, 0.125, 0.2249], ["Si", 0.6223, 0.875, 0.2249], ["Ge", 0.8778, 0.625, 0.2249], ["Si", 0.0027, 0.25, 0.18], ["Ge", 0.2472, 0.0, 0.18], ["Si", 0.0027, 0.75, 0.18], ["Ge", 0.2472, 0.5, 0.18], ["Si", 0.5027, 0.25, 0.18], ["Ge", 0.7472, 0.0, 0.18], ["Si", 0.5027, 0.75, 0.18], ["Ge", 0.7472, 0.5, 0.18], ["Si", 0.1223, 0.125, 0.135], ["Ge", 0.3778, 0.375, 0.135], ["Si", 0.1223, 0.625, 0.135], ["Ge", 0.3778, 0.875, 0.135], ["Si", 0.6223, 0.125, 0.135], ["Ge", 0.8778, 0.375, 0.135], ["Si", 0.6223, 0.625, 0.135], ["Ge", 0.8778, 0.875, 0.135], ["Si", 0.0067, 0.9895, 0.0874], ["Ge", 0.2507, 0.2483, 0.0906], ["Si", 0.002, 0.4975, 0.089], ["Ge", 0.2485, 0.7492, 0.0891], ["Si", 0.5031, 0.9986, 0.0883], ["Ge", 0.7554, 0.245, 0.0906], ["Si", 0.5052, 0.4982, 0.0901], ["Ge", 0.7454, 0.7496, 0.0889], ["Si", 0.1241, 0.3644, 0.0443], ["Ge", 0.3927, 0.1401, 0.0442], ["Si", 0.1217, 0.8564, 0.0382], ["Ge", 0.3781, 0.6233, 0.045], ["Si", 0.642, 0.3795, 0.0469], ["Ge", 0.8859, 0.1216, 0.0444], ["Si", 0.6108, 0.8664, 0.0405], ["Ge", 0.9023, 0.6494, 0.046], ["Si", 0.0338, 0.2152, 0.9984], ["Ge", 0.2587, 0.0083, 0.0048], ["Si", 0.0665, 0.718, 0.9791], ["Ge", 0.2459, 0.4958, 0.0001], ["Si", 0.4957, 0.297, 0.0021], ["Ge", 0.7341, 0.0136, 0.0029], ["Si", 0.5216, 0.7035, 0.9947], ["Ge", 0.7624, 0.5246, 0.0047], ["O", 0.9301, 0.7288, 0.9553], ["Y", 0.4974, 0.0859, 0.9237], ["O", 0.8843, 0.1836, 0.5687], ["Y", 0.7878, 0.2089, 0.6346], ["Y", 0.672, 0.5018, 0.6526], ["P", 0.327, 0.0935, 0.6545], ["P", 0.3738, 0.6735, 0.8336], ["O", 0.448, 0.7824, 0.8513], ["O", 0.0466, 0.7055, 0.7932], ["O", 0.1279, 0.6111, 0.4717], ["Y", 0.8465, 0.3857, 0.7522], ["O", 0.0304, 0.4515, 0.7235], ["O", 0.3193, 0.5341, 0.5951], ["O", 0.4207, 0.5596, 0.857], ["O", 0.7397, 0.3401, 0.6918], ["P", 0.9766, 0.5107, 0.6224], ["P", 0.9593, 0.0242, 0.6946], ["Y", 0.5638, 0.445, 0.8223], ["O", 0.1001, 0.4896, 0.6475], ["O", 0.0847, 0.5735, 0.986], ["O", 0.9787, 0.2655, 0.9533], ["O", 0.5313, 0.2763, 0.9501], ["O", 0.9441, 0.9026, 0.9027], ["Y", 0.1057, 0.8325, 0.7391], ["O", 0.9627, 0.9498, 0.5801], ["O", 0.288, 0.2839, 0.4967], ["O", 0.4823, 0.5126, 0.5022], ["O", 0.7615, 0.1939, 0.8592], ["O", 0.6443, 0.846, 0.5801], ["O", 0.3192, 0.1453, 0.895], ["Y", 0.8577, 0.3788, 0.5422], ["O", 0.9791, 0.148, 0.864], ["O", 0.6404, 0.4266, 0.8924], ["P", 0.8906, 0.2419, 0.8486], ["P", 0.908, 0.6902, 0.788], ["O", 0.3836, 0.6629, 0.7849], ["O", 0.1573, 0.3041, 0.5649], ["O", 0.2731, 0.2064, 0.8182], ["O", 0.242, 0.106, 0.5469], ["O", 0.7225, 0.5234, 0.5457], ["O", 0.8298, 0.9149, 0.9715], ["Y", 0.5469, 0.2896, 0.7241], ["Y", 0.7066, 0.8273, 0.7171], ["O", 0.0166, 0.9066, 0.674], ["P", 0.417, 0.6309, 0.6067], ["O", 0.8242, 0.0106, 0.7032], ["O", 0.4091, 0.7243, 0.5691], ["O", 0.4589, 0.9531, 0.5001], ["Y", 0.118, 0.0847, 0.9048], ["Y", 0.8091, 0.9893, 0.5404], ["P", 0.6838, 0.8996, 0.6241], ["O", 0.7544, 0.7752, 0.9099], ["O", 0.1555, 0.7593, 0.9404], ["O", 0.1812, 0.9274, 0.8781], ["O", 0.2583, 0.7848, 0.5016], ["O", 0.9714, 0.1274, 0.6601], ["O", 0.9138, 0.2672, 0.8011], ["O", 0.1203, 0.1233, 0.4631], ["O", 0.4009, 0.6769, 0.6517], ["Y", 0.0592, 0.1228, 0.5919], ["Y", 0.2989, 0.0721, 0.7655], ["O", 0.9281, 0.3862, 0.6124], ["O", 0.7929, 0.8232, 0.6397], ["Y", 0.7456, 0.2923, 0.9286], ["O", 0.2482, 0.6936, 0.8531], ["O", 0.3506, 0.9739, 0.957], ["O", 0.7514, 0.807, 0.5023], ["Y", 0.6483, 0.8124, 0.8429], ["O", 0.9701, 0.4401, 0.4909], ["Y", 0.438, 0.584, 0.7191], ["Y", 0.0638, 0.4425, 0.9207], ["Y", 0.3281, 0.9141, 0.5543], ["P", 0.1266, 0.5179, 0.6991], ["O", 0.6653, 0.9096, 0.782], ["O", 0.7085, 0.2955, 0.505], ["O", 0.2391, 0.9014, 0.776], ["O", 0.3832, 0.284, 0.5687], ["O", 0.6564, 0.6165, 0.8358], ["O", 0.8168, 0.4688, 0.9534], ["Y", 0.7955, 0.5672, 0.8834], ["Y", 0.6198, 0.6815, 0.5364], ["O", 0.1353, 0.1115, 0.9807], ["O", 0.4747, 0.4343, 0.76], ["O", 0.6283, 0.6387, 0.7046], ["O", 0.2214, 0.1778, 0.6385], ["O", 0.8952, 0.36, 0.8766], ["O", 0.937, 0.9894, 0.4895], ["Y", 0.3243, 0.3598, 0.6395], ["O", 0.6336, 0.0949, 0.4703], ["O", 0.0348, 0.0381, 0.7355], ["O", 0.8583, 0.7528, 0.8292], ["O", 0.1305, 0.6539, 0.7027], ["O", 0.9924, 0.5895, 0.8854], ["O", 0.1808, 0.3102, 0.8821], ["O", 0.4118, 0.3311, 0.8664], ["O", 0.0152, 0.5821, 0.5816], ["Y", 0.9909, 0.794, 0.6169], ["O", 0.4241, 0.1915, 0.6662], ["O", 0.8803, 0.7593, 0.7459], ["O", 0.3618, 0.0084, 0.618], ["O", 0.2562, 0.4831, 0.9417], ["O", 0.6237, 0.6433, 0.4611], ["O", 0.7211, 0.0304, 0.6108], ["O", 0.1685, 0.794, 0.5837], ["P", 0.2965, 0.254, 0.8634], ["O", 0.6754, 0.3077, 0.781], ["Y", 0.3194, 0.8211, 0.9105], ["Y", 0.0639, 0.7652, 0.8646], ["P", 0.267, 0.2433, 0.5444], ["O", 0.5728, 0.0095, 0.8664], ["O", 0.4888, 0.1311, 0.7637], ["Y", 0.6369, 0.0967, 0.8061], ["O", 0.677, 0.104, 0.9602], ["O", 0.6292, 0.6064, 0.9843], ["O", 0.4896, 0.4299, 0.6706], ["O", 0.6784, 0.3388, 0.6023], ["O", 0.5422, 0.5709, 0.5979], ["O", 0.2537, 0.4635, 0.701], ["O", 0.8885, 0.5861, 0.6483], ["P", 0.8613, 0.8352, 0.9332], ["Y", 0.4522, 0.4707, 0.9232], ["O", 0.4529, 0.7078, 0.9484], ["Y", 0.197, 0.6407, 0.5468], ["Y", 0.5681, 0.3822, 0.5481], ["O", 0.8658, 0.5594, 0.7866], ["O", 0.408, 0.4113, 0.9951], ["O", 0.5957, 0.9012, 0.6615], ["O", 0.2881, 0.0281, 0.6954]]}, "definitions": "The barrier for holes is the channel's valence edge less the insulator's, and that for electrons is the insulator's conduction edge less the channel's. By our own rule, the glass's valence edge passes over one filled level for every 20 anions, which in oxides usually puts it 0.2 to 0.7 eV under the highest, and with nitrogen can put it further. Its conduction edge passes over up to as many empty levels that are spread over fewer than ten atoms.", "run_times": ["r²SCAN and HSE06 on the channel's crystal in our DFT code (8 atoms): 40 s on 16 vCPUs (AMD EPYC).", "melt, quench and vibrations of the glass with PET-MAD, 6 runs (101 atoms): 1,452 to 2,289 s each on 4 vCPUs (AMD EPYC).", "r²SCAN relaxation of the glass in our DFT code, 6 runs (101 atoms): 129 to 437 s each on 16 vCPUs (AMD EPYC).", "levels of the glass in our DFT code, once with HSE06 and twice with dielectric-dependent PBE0, 6 runs (101 atoms): 184 to 382 s each on 16 vCPUs (AMD EPYC).", "melt and quench of the insulator on the channel with PET-MAD, 10 runs (216 atoms): 576 to 1,354 s each on 16 vCPUs (AMD EPYC, Intel Xeon).", "r²SCAN relaxation of the stack in our DFT code, 10 runs (216 atoms): 161 to 466 s each on 16 vCPUs (AMD EPYC, Intel Xeon)."]}